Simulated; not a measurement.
{"step": "CH2NCH2* → CH2N* + CH2*", "face": "tetragonal WSi₂(112)", "about": "Part of a network of reactions for the thermal atomic layer deposition of WSi2 on itself. The slab was cut from the crystal at rev-vdW-DF2's lattice (a = 3.226, c = 7.858 Å), and is 8.4 Å thick, with its lowest 57% of atoms held and Si outermost. In rev-vdW-DF2 it had the lowest surface energy of 19 endings of 9 low-index faces that aren't polar, each in its smallest cell, at chemical potentials midway between those of the film's equilibria with its two neighbouring solids. In rev-vdW-DF2's tests of this slab with Cl, CO and an adatom, a finer k-mesh than the energies' moved an energy of adsorption by up to 0.005 eV (0.3%), a wider cell (where the site was the same) by 0.04 eV (2.4%), and more held layers by 0.09 eV (5.5%), where the percentages are of those energies' mean size. Its outer atoms shift off their symmetric places, in patterns that lie within 0.02 eV a cell of one another. The film is taken to be this form of the crystal, though it may grow in another, or be amorphous.", "method": "Plane-wave PAW DFT in our DFT code. rev-vdW-DF2 made the structures and vibrations, from starts that learned potentials proposed, and r²SCAN+rVV10, optB88-vdW and RPBE are single points on those structures. optB88-vdW is close kin to rev-vdW-DF2, so their agreement shows little, and RPBE has no dispersion, so it binds large fragments too weakly. A star marks what is adsorbed. Each fragment is alone in its cell on a clean face, where a film that grows is crowded and rough. Energies are electronic, with no zero-point energy unless they say so. The slab is W24Si60, with its lowest 48 atoms held, in a cell of 1.24 nm² by 25 Å, with a dipole correction. Its k-mesh is 2×2 shifted for structures and 3×3 for energies, which are extrapolated from a Gaussian smearing of 0.2 eV. Each energy had a search for lower electronic states. rev-vdW-DF2's also tested for a magnet, and the other methods have spin only where it found one. Wavenumbers are with the slab held still, so by the reduced mass the stretch of a bond to one of its atoms is too low, by up to about half where that atom is much the lighter. Reactants and products are each at their lowest found, and apart, from runs that aren't among those timed here. Atoms count as bonded within 1.22 times the sum of their covalent radii plus 0.1 Å, and hollows of different stacking aren't told apart.", "search": "The learned potential PET-MAD began 18 scans and 40 guesses with the bonds half made, and refined the lowest, which it also tried at 24 other places. Another learned potential climbed from 32 copies of the lowest tops. DFT tried 3 of the lowest paths, and a lower one may exist. Moves between sites and conformers are taken to be faster than the step. One calculator jumped between all these structures, which is the likely cause of any warning on its trajectory's energy.", "known_errors": ["Against 15 barriers of small molecules on Ru, Rh, Ir and NiAl, derived from measurements (three are those of functionals that match molecular beams, one of them RPBE), the mean absolute error was 0.41 eV (46% of the mean size) in rev-vdW-DF2, 0.50 (55%) in r²SCAN+rVV10, 0.35 (39%) in optB88-vdW and 0.16 (18%) in RPBE. On average rev-vdW-DF2 put the 7 from the gas 0.56 eV (77%) too low, the 5 splittings on the surface 0.29 eV (31%) too low and the 3 recombinations 0.28 eV (22%) too high. In rev-vdW-DF2, 29 differences between them of over 0.2 eV (0.87 on average) were 58% off, and 86% had the right sign. So rev-vdW-DF2 missed our pass mark (0.2 eV and 25%, with differences under 50% off and 85% right in sign). RPBE met it. Trends between faces are barely tested. No measured case had a halogen, a precursor or a large ligand, or was on Mo or a silicide.", "A random 162 steps were searched again on PET-MAD alone, about three times as hard and from another seed. In rev-vdW-DF2 its top was over 0.1 eV lower (about 14% of a typical barrier) in 24, and that much higher in 11. Only 10 of the lower ones were converged saddles that lead to the products, and those were at most 0.5 eV lower.", "As a test of the program alone, VASP made r²SCAN+rVV10 single points on the same structures for 1099 steps of smaller fragments without spin. Its barriers differed from our DFT code's by a mean 0.004 eV (0.6% of their mean size), and by at most 0.03."], "outcome": "The top is a saddle that was converged on DFT's forces, with a negative curvature along its mode. DFT relaxations from its two sides gave the structures before and after it. Those could stop at 0.05 eV/Å, so either may be a shelf and no true minimum.", "top_above_the_reactants_eV": {"rev-vdW-DF2": 1.83, "r²SCAN+rVV10": 1.99, "optB88-vdW": 1.72, "RPBE": 2.04, "range": "0.32 eV, 17% of their mean size (0.27 eV without RPBE)"}, "reaction_energy_eV": {"rev-vdW-DF2": -0.02, "r²SCAN+rVV10": -0.12, "optB88-vdW": -0.06, "RPBE": 0.08, "range": "0.20 eV, of values near zero (0.10 eV without RPBE)", "signs": "differ, but only by RPBE's"}, "rates": {"about": "By transition-state theory, at kT/h over the highest in free energy of the top and the two sides, with no tunnelling, diffusion or count of equivalent paths. Where two fragments meet, a constant is per site, and is to be multiplied by both coverages. The adsorbate's atoms vibrate harmonically on a rigid slab, with imaginary modes and those under 50 cm⁻¹ raised to that, which understates the entropy of what is loosely bound.", "°C": [200, 300, 400], "forward": {"rev-vdW-DF2_zero_point_change_to_the_top_eV": -0.1, "rev-vdW-DF2_prefactor_over_the_top_at_300_°C_per_s": "8.9e+12", "log10_rate_constant_per_s": {"rev-vdW-DF2": [-5.6, -2.3, 0.1], "r²SCAN+rVV10": [-7.3, -3.7, -1.2], "optB88-vdW": [-4.4, -1.3, 0.9], "RPBE": [-7.9, -4.2, -1.5], "range": [3.5, 2.9, 2.4], "range_without_RPBE": [2.9, 2.4, 2.1]}}, "backward": {"rev-vdW-DF2_zero_point_change_to_the_top_eV": -0.04, "rev-vdW-DF2_prefactor_over_the_top_at_300_°C_per_s": "1.1e+13", "log10_rate_constant_per_s": {"rev-vdW-DF2": [-6.3, -2.9, -0.4], "r²SCAN+rVV10": [-9.1, -5.2, -2.4], "optB88-vdW": [-5.5, -2.2, 0.1], "RPBE": [-7.4, -3.8, -1.2], "range": [3.6, 3.0, 2.5], "range_without_RPBE": [3.6, 3.0, 2.5]}}}, "in_rev-vdW-DF2": {"apart": {"CH2NCH2*": "C to 1 Si (×2); N to 1 Si", "CH2*": "C to 2 Si", "CH2N*": "C to 1 Si; N to 2 Si"}, "along_the_path": {"before": {"eV_against_the_top_on_the_structures_mesh": -1.05, "parting_C1–N4_Å": 1.49, "bonded": "C to 1 Si (×2); N to 1 Si and 1 W"}, "top": {"eV_against_the_top_on_the_structures_mesh": 0.0, "parting_C1–N4_Å": 2.29, "bonded": "C to 1 Si (×2); N to 1 Si and 1 W"}, "after": {"eV_against_the_top_on_the_structures_mesh": -1.72, "parting_C1–N4_Å": 4.07, "bonded": "C to 2 Si; N to 2 Si and 1 W; C to 1 Si"}}, "at_the_top": {"bonds_to_the_slab_Å": {"C1–Si(s)": [1.82], "N4–Si(s)": [1.77], "N4–W(s)": [2.17], "C5–Si(s)": [1.94]}, "own_bonds_Å": {"C1–H2": 1.1, "C1–H3": 1.1, "N4–C5": 1.46, "C5–H6": 1.1, "C5–H7": 1.1}, "bader_charge_e": -2.37, "bader_charges_e": {"C1": -0.82, "H2": 0.03, "H3": 0.03, "N4": -1.4, "C5": -0.26, "H6": 0.03, "H7": 0.02}, "work_function_eV": {"clean": 4.63, "with_it": 4.36}, "d_band_centre_of_the_bonded_atoms_when_clean_eV": -0.31, "largest_move_of_a_slab_atom_Å": 1.26, "wavenumbers_cm-1": "312i 179 211 250 348 499 528 568 625 714 746 782 984 1131 1142 1330 1405 2925 2986 2993 3082", "structure_Å": "C1 0.00 0.00 1.77; H2 0.26 0.88 2.37; H3 0.17 -0.95 2.29; N4 1.92 0.16 0.53; C5 3.00 0.32 1.50; H6 3.06 -0.57 2.15; H7 2.93 1.24 2.10; Si(s) -1.21 0.20 0.43; W(s) 2.28 -1.15 -1.17; Si(s) 1.37 1.49 -0.50; Si(s) 4.37 0.28 0.13"}}, "doubts": ["Some of these results are doubtful; see the notes after them."], "notes_on_the_results": {"doubts": ["CH2* moves distant atoms of the slab by up to 0.41 Å, so its energy may include a change of the face itself.", "The top moves an atom of the slab by 1.26 Å, so it doesn't simply lie on the face as that was cut."]}, "run_times": ["a search for a fragment's poses with the learned potential PET-MAD (91 atoms): 917 s on 16 vCPUs (Intel Xeon).", "a search for a step's saddles with the learned potential PET-MAD (91 atoms): 1,257 s on 16 vCPUs (Intel Xeon).", "rev-vdW-DF2 search for a saddle and its ends in our DFT code, with the learned potential PET-MAD choosing the steps, 2 runs (91 atoms): 551 to 1,277 s each on 16 vCPUs (AMD EPYC, Intel Xeon).", "rev-vdW-DF2 relaxation of a slab in our DFT code (84 atoms): 26 s on 16 vCPUs (AMD EPYC).", "rev-vdW-DF2 single point on a slab in our DFT code, with a search for lower electronic states, 3 runs (84 to 91 atoms): 16 to 316 s each on 16 vCPUs (AMD EPYC, Intel Xeon).", "r²SCAN+rVV10 single point on a slab in our DFT code, with a search for lower electronic states, 2 runs (84 to 91 atoms): 82 to 186 s each on 16 vCPUs (AMD EPYC, Intel Xeon).", "optB88-vdW single point on a slab in our DFT code, with a search for lower electronic states, 2 runs (84 to 91 atoms): 29 to 41 s each on 16 vCPUs (AMD EPYC).", "RPBE single point on a slab in our DFT code, with a search for lower electronic states, 2 runs (84 to 91 atoms): 19 to 32 s each on 16 vCPUs (AMD EPYC).", "searches for saddles and their ends with a learned potential, and not DFT (91 atoms): 18 s on one shared H100.", "rev-vdW-DF2 force constants of an adsorbate by finite differences in our DFT code, 2 runs (91 atoms): 207 to 828 s each on 16 vCPUs (AMD EPYC, Intel Xeon)."]}